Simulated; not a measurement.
{"formula": "PbGe2I6", "space_group": "R-3m", "property": "Bader charges", "method": {"name": "r²SCAN+rVV10, with Bader's analysis of the density", "program": "our DFT code", "known_error": "In our tests on over 100 crystals, our DFT code's and VASP's mean charges of an element differed by 0.01 e in the median, and by about 0.3 e at most, in perchlorates, where our DFT code's match a calculation with all the electrons."}, "notes": ["Sites are numbered by element in the order of the structure's list, and are given only where an element's atoms differ by 0.05 e or more.", "A Bader charge is not an oxidation state: in a salt it's usually smaller, and in an alloy it also counts how the atoms share the space.", "Our own script averages the atoms' charges, and gives any maximum of the density on a bond between two like atoms of a non-metal or metalloid to those atoms.", "The values leave out spin–orbit coupling.", "The remaining notes are on the crystal's structure and ground state.", "Without spin–orbit coupling, the gap in r²SCAN+rVV10 of a halide of Tl or Pb is typically about 10% too narrow.", "With spin–orbit coupling a gap in r²SCAN+rVV10 is usually too narrow, so it needn't be nearer the real one than the gap without."], "values": {"mean_charges_e": {"Pb": 0.95, "Ge": 0.76, "I": -0.41}, "charges_of_unlike_sites_e": {"I1": -0.38, "I2": -0.38, "I3": -0.48}, "mean_basin_volumes_Å3": {"Pb": 25.9, "Ge": 19.6, "I": 45.4}}, "structure": {"cell": {"a": 4.314, "c": 62.981}, "sites": [["Pb", "3a", 0, 0, 0], ["Ge", "6c", 0, 0, 0.4461], ["I", "6c", 0, 0, 0.0857], ["I", "6c", 0, 0, 0.1934], ["I", "6c", 0, 0, 0.3013]], "relaxed_in": "r²SCAN+rVV10", "starting_structure": "a calculated one, made by putting other elements into a structure from the Materials Project or the Crystallography Open Database and relaxing it with the learned potential PET-OMat"}, "ground_state": {"method": "r²SCAN+rVV10", "program": "our DFT code", "energy_above_hull_meV_per_atom": 12, "magnetic_order": "none"}, "run_times": {"this_property": ["Our DFT code, r²SCAN+rVV10 single point with Bader charges (9 atoms, 169 k-points): 51 s on 4 vCPUs (Intel Xeon)."]}}